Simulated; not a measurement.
{"formula": "TaCr2", "space_group": "P6_3/mmc", "property": "dilute substitutional solute", "of": {"solute": "Bi"}, "method": {"name": "r²SCAN supercell, relaxed in a fixed cell and corrected for its strain", "program": "dft", "known_error": "In pure non-magnetic metals, plain r²SCAN missed 22 measured heats of solution by 0.13 eV on average and up to 0.5, 32 changes of volume by 0.6 Å³ and up to 3.8, with transition metals' the worst, and 18 bindings with a vacancy by 0.07 eV and up to 0.2, and all three heats at saturation were 0.3 to 0.7 eV too high; no compound was checked."}, "notes": ["One atom of Bi took the place of one of Cr or Ta in a supercell of 48 atoms that repeats every 9.4 Å, and the atoms were relaxed in the fixed cell. Each of three unlike sites was calculated.", "An element's sites are numbered in the order in which the structure lists them.", "The values leave out spin–orbit coupling.", "The remaining notes are on the crystal's structure and ground state.", "A real form can lie above another if it is made at high pressure or temperature. DFT can also misrank two forms, as r²SCAN puts rutile above anatase, and hcp Co above bcc.", "r²SCAN puts the magnetic metals Cr, Fe and Co too low in energy beside many of their compounds, so one that has been made can seem unstable, most of all where that element is among its competing phases."], "caution": "The crystal's structure or ground state is in some doubt; see the notes after the results.", "values": {"replaces": "Cr", "site": ["Cr", "2a", 0, 0, 0], "heat_of_solution_from_its_element_eV": 2.18, "chemical_potential_of_the_replaced_atom_for_that_heat_from_its_element_eV": 0.0, "heat_of_solution_at_saturation_eV": 2.18, "change_of_volume_Å3_per_solute_atom": 10.6}, "structure": {"cell": {"a": 4.868, "c": 7.996}, "sites": [["Ta", "4f", "1/3", "2/3", 0.06], ["Cr", "2a", 0, 0, 0], ["Cr", "6h", 0.8302, 0.6604, 0.25]], "relaxed_in": "r²SCAN", "starting_structure": "a measured one from the Crystallography Open Database"}, "ground_state": {"method": "r²SCAN", "program": "dft", "energy_above_hull_meV_per_atom": 72, "magnetic_order": "none"}, "notes_on_the_results": {"notes": ["Its heat of solution on Cr1 is 2.18 eV, counted from rhombohedral Bi (space group R-3m). By these energies the host lies above a mixture of other phases, and so can't grow in equilibrium. The conditions that those would set stand in for its growth, with a chemical potential, counted from the element at 0 K, of 0.00 eV for Cr. The heat would be 2.23 eV on Cr2 and 2.31 eV on Ta. None of the compounds of Bi that were calculated would form first in that growth, so the heat at saturation is the same. The higher the heat at saturation, the less dissolves. The host lies 69 meV per atom above its competing phases of other formulas, and is taken as level with them for the chemical potentials, which is a convention: setting them by the host and some of those phases could move a heat by many times that much.", "With the Bi on Cr1, relaxing moves the nearest atoms: 6 Cr by 0.15 Å outwards; 6 Ta by 0.07 Å outwards. The Bi stays on the site, and as nearest neighbours has 6 Cr at 2.61 Å and 6 Ta at 2.92 Å. By the cell's stress and the host's bulk modulus, each atom of Bi would swell the crystal by 10.6 Å³, or 78% of a mean atom's volume. For the fixed cell's strain, 0.09 eV has been taken off its energy there. For a large misfit, larger cells changed the heats by up to 0.2 eV in our three tests, and may change them by more. This state has no moments, and no run started with one on the solute.", "On Cr2 the Bi would change the volume by +11.7 Å³, and has 6 Cr at 2.57 to 2.63 Å and 6 Ta at 2.94 Å. On Ta it would change the volume by +2.9 Å³, and has 12 Cr at 2.87 to 2.90 Å and 4 Ta at 3.00 to 3.03 Å.", "No site between the atoms was calculated. Each cell was relaxed again after the Bi had been pushed 0.3 Å off its place, so that no symmetry could hold it. That gained no more than 0.02 eV. A lower form may still have been missed. Zero-point motion and the entropy of vibrations are left out.", "The remaining notes are on the crystal's structure and ground state.", "Another structure of this formula, one from the Materials Project in space group Fd-3m, lies 12 meV per atom below the crystal."]}, "run_times": {"this_property": ["Choice of a supercell: 2 s on 16 vCPUs (Intel Xeon).", "r²SCAN single point, 3 runs (12 atoms, 864 k-points): 55 to 67 s each on 4 vCPUs (Intel Xeon), summing to 3.0 min.", "r²SCAN single point, 6 runs (48 atoms): from 1.8 min to 3.5 min (both of those: 6×6×6 k-mesh) on 16 vCPUs (Intel Xeon), summing to 16 min.", "r²SCAN relaxation in a fixed cell, 9 runs (48 atoms, 3×3×3 k-mesh): from 33 s (4 steps) to 3.1 min (5 steps) on 16 vCPUs (Intel Xeon), summing to 11 min.", "Together these used 7.2 vCPU-hours.", "Its runs, timed or not, include those on the perfect crystal, but not any shared ones behind its elements' energies and its competing phases."]}}